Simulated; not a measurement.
{"formula": "Sr3Pt3Ge", "space_group": "C2/m", "property": "plasma frequency and Fermi velocity", "method": {"name": "r²SCAN", "program": "The DFT code and BoltzTraP2 26.3.1", "known_error": "In our tests on 28 metals, its plasma frequencies missed the measured ones by 13% in the median and were mostly too high, most of all in the magnets Fe and FeSn, at 1.7 and 2.6 times the measured."}, "notes": ["BoltzTraP2 interpolated the bands from 481 irreducible k-points. The sums over the Fermi surface are at 300 K, without spin–orbit coupling. The plasma frequency is Drude's, unscreened. All electrons are taken to have one mean free path λ, which isn't calculated. Correlations that make electrons heavier are left out."], "values": {"plasma_frequency_eV": 2.8, "rms_fermi_velocity_1e5_m_per_s": 4.59, "resistivity_times_mean_free_path_1e-16_ohm_m2": 30.6, "lowest_plasma_frequency_eV": 2.02, "highest_plasma_frequency_eV": 3.57, "resistivity_times_mean_free_path_along_best_axis_1e-16_ohm_m2": 20.7, "resistivity_times_mean_free_path_along_worst_axis_1e-16_ohm_m2": 50.2}, "structure": {"cell": {"a": 11.029, "b": 4.452, "c": 15.228, "beta": 110.8}, "sites": [["Sr", "4i", 0.0243, 0, 0.3833], ["Sr", "4i", 0.1016, 0, 0.9245], ["Sr", "4i", 0.253, 0, 0.2274], ["Pt", "4i", 0.3455, 0, 0.457], ["Pt", "4i", 0.3911, 0, 0.9204], ["Pt", "4i", 0.4325, 0, 0.7549], ["Ge", "4i", 0.2598, 0, 0.596]], "relaxed_in": "r²SCAN", "starting_structure": "a calculated one from the Alexandria database"}, "ground_state": {"method": "r²SCAN", "program": "dft", "energy_above_hull_meV_per_atom": 68, "magnetic_order": "none"}, "notes_on_the_results": {"notes": ["The plasma frequency is 3.57 eV at 8° from the normal to the ab plane, 2.59 along b and 2.02 at 8° from a, with a root mean square of 2.80. On their own k-mesh, these sums have 0.36 states per eV and atom at the Fermi level.", "The resistivity times λ is 20.7 × 10⁻¹⁶ Ω m² at 4° from the normal to the ab plane, 33.7 along b and 50.2 at 4° from a, with a harmonic mean of 30.6."]}, "run_times": {"this_property": ["r²SCAN single point with band energies, 5 runs (14 atoms, 144 k-points): from 31 s (bands at 198 k-points) to 44 s (bands at 481 k-points) on 16 vCPUs, summing to 3.0 min.", "BoltzTraP2, band interpolation and Boltzmann transport, 3 runs (14 atoms): from 3 s (6 bands, 64 irreducible k-points) to 4 s (7 bands, 481 irreducible k-points) on 4 vCPUs (AMD EPYC), summing to 11 s.", "Together these used 50 vCPU-minutes."]}}